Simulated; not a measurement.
{"formula": "La2In3Sn3", "space_group": "Pmmm", "property": "orbital make-up of the electronic states", "method": {"name": "r²SCAN, with Löwdin's projections of the states", "program": "our DFT code", "known_error": "In our tests on 61 crystals, our DFT code and VASP agreed within 0.05 eV on a centre and 1 point on a share nine times in ten, but another choice of orbitals often changes a share by 10 to 60% of itself, and typically moves a centre by 0.1 eV, or by 0.3 for an early metal's d and 0.7 for a metal's p."}, "notes": ["Our DFT code projects the states on free atoms' orbitals, made orthogonal by Löwdin's method, and our own script averages over energy, so counts and shares are approximate.", "A shell's centre is the mean energy of the middle 80% of its filled states, over all its element's atoms, and its marks are the means around their 10% and 90% points. Its count includes its share of the bonds, so a formally empty shell has one too.", "Energies are from the Fermi level, and states are counted down to −12 eV, or −17 for La 5d, In 5s, In 5p, Sn 5s and Sn 5p. A shell may have gaps between its marks, so its centre is a mean and needn't be a level. Weight in a distant band can pull a mark far out, and the centre too.", "Densities of states are of both spins, and are converged to about 5%, except beside narrow peaks and in dips. Those at the Fermi level are averaged over about 0.1 eV, so beside a steep edge they take in its tail.", "The rest of the states lies in shells that aren't named, such as most elements' outer s, or in no orbital, as between the atoms. Most metals' empty p shells aren't projected on, so their neighbours' counts and shares take in part of that weight.", "The d shell of La is wide enough to take in part of the neighbours' states, so its weight in the filled states and at the Fermi level can be too high.", "The f shell of La is empty in the free atom, so its count is mixed in from other states, and its weight in the filled states and at the Fermi level depends much on the projection.", "These states are calculated without spin–orbit coupling, which would split In 5p and Sn 5p."], "values": {"filled_shells": {"La 5d": {"electrons_per_atom": 2.4, "centre_eV": -2.47, "lower_mark_eV": -6.6, "upper_mark_eV": -0.5}, "La 4f": {"electrons_per_atom": 0.2, "centre_eV": -1.12, "lower_mark_eV": -4.0, "upper_mark_eV": -0.1}, "In 5s": {"electrons_per_atom": 1.2, "centre_eV": -5.07, "lower_mark_eV": -7.8, "upper_mark_eV": -1.6}, "In 5p": {"electrons_per_atom": 1.8, "centre_eV": -2.82, "lower_mark_eV": -7.7, "upper_mark_eV": -0.5}, "Sn 5s": {"electrons_per_atom": 1.4, "centre_eV": -6.98, "lower_mark_eV": -8.9, "upper_mark_eV": -2.9}, "Sn 5p": {"electrons_per_atom": 2.4, "centre_eV": -2.49, "lower_mark_eV": -6.2, "upper_mark_eV": -0.6}}, "states_at_the_fermi_level_per_eV_per_atom": 0.49, "mean_states_per_eV_per_atom_in_ranges_from_the_fermi_level": {"−1.5 to 0 eV": 0.5, "−0.3 to 0 eV": 0.53, "0 to 0.3 eV": 0.48, "0 to 1.5 eV": 0.59}, "shares_at_the_fermi_level_percent": {"Sn 5p": 28, "In 5p": 25, "La 5d": 23, "In 5s": 9, "La 4f": 8, "Sn 5s": 5, "the rest": 3}, "states_at_the_fermi_level_per_eV_per_atom_of_its_element": {"La 5d": 0.46, "La 4f": 0.15, "In 5s": 0.12, "In 5p": 0.32, "Sn 5s": 0.063, "Sn 5p": 0.37}}, "structure": {"cell": {"a": 4.78, "b": 4.86, "c": 9.428}, "sites": [["La", "2q", 0, 0, 0.2527], ["In", "1e", 0, 0.5, 0], ["In", "2t", 0.5, 0.5, 0.2455], ["Sn", "1b", 0.5, 0, 0], ["Sn", "1d", 0.5, 0, 0.5], ["Sn", "1g", 0, 0.5, 0.5]], "relaxed_in": "r²SCAN", "starting_structure": "a calculated one from the Materials Project"}, "ground_state": {"method": "r²SCAN", "program": "our DFT code", "energy_above_hull_meV_per_atom": 0, "magnetic_order": "none"}, "notes_on_the_results": {"notes": ["Within 1.5 eV of the Fermi level the density of states, per eV and atom and averaged over about 0.1 eV, is highest (0.83) at +1.35 eV. Within 1.5 eV of the Fermi level it is lowest (0.42) at +0.50 eV."]}, "run_times": {"this_property": ["Our DFT code, r²SCAN single point with density of states (8 atoms, 224 k-points, 1,372-point k-mesh for the density of states): 26 s on 16 vCPUs (AMD EPYC)."]}}